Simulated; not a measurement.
{"formula": "VCuSb", "space_group": "P4/nmm", "property": "Mössbauer parameters", "of": {"nucleus": "121Sb"}, "method": {"name": "r²SCAN", "program": "dft", "known_error": "In our tests its isomer shifts missed 16 measured ones by 0.5 mm/s on average, and its quadrupole couplings missed 83 measured ones of various elements, three of them Sb's, by 10% in the median."}, "notes": ["The parameters are for atoms at rest. Velocities are for the γ ray of 37.13 keV. The coupling is eQVzz, for the ground level's tabulated quadrupole moment Q of −543 mb (Stone, IAEA, INDC(NDS)-0833, 2021).", "The hyperfine field rests on the calculated magnetic order, leaves out its orbital and dipolar parts, and isn't given as a value. At Sb in Pd₂MnSb it was 15% too large (Phys. Rev. C 13, OSTI 7362589).", "The isomer shift is against InSb, from the density at the nucleus by a straight line that is fitted to the measured shifts of 16 sites. In our tests that line put InSb itself at +0.47 mm/s, and not at zero. How well it ranks similar crystals hasn't been tested.", "Spin–orbit coupling is left out, which can move the gradients at and beside Sb. In our tests it moved some heavy elements' by next to nothing, and Bi's in Bi₂Se₃ by over half.", "The gradients are those of the magnetic state, whose order, uneven filling of the orbitals or slight distortion can give a site a gradient or an asymmetry that the structure's symmetry forbids."], "caution": "The crystal's structure or ground state is in some doubt; see the notes after the results.", "structure": {"origin_choice": 2, "cell": {"a": 3.907, "c": 6.559}, "sites": [["V", "2a", 0.75, 0.25, 0], ["Cu", "2c", 0.25, 0.25, 0.2824], ["Sb", "2c", 0.25, 0.25, 0.6936]], "relaxed_in": "r²SCAN", "starting_structure": "a calculated one from the Alexandria database"}, "values": {"sites": {"Sb": {"isomer_shift_mm_per_s": 0.66, "quadrupole_coupling_mm_per_s": 4.56, "Vzz_1e21_V_per_m2": -10.4, "asymmetry": 0, "Vzz_axis": "along c (towards a neighbouring Cu)", "contact_hyperfine_field_T": null}}}, "ground_state": {"method": "r²SCAN", "program": "dft", "energy_above_hull_meV_per_atom": 44, "magnetic_order": "antiferromagnetic"}, "notes_on_the_results": {"notes": ["At Sb the calculation gives a contact hyperfine field of zero.", "By Löwdin's projections, Sb's valence shell holds 1.70 s and 3.81 p electrons, of which the p orbital along the axis of Vzz holds 1.33 electrons, and the two across it 1.24 each on average. These counts move charge from anions to cations, so they compare only between sites with like neighbours, and to about 0.03 electron. In our tests an imbalance of under 0.2 electron followed the gradient poorly. In a few test crystals an s electron was worth about −19 mm/s of shift, and a p electron +1.", "The remaining notes are on the crystal's structure and ground state.", "Only some starts reach its moments, and DFT often gives such a metal moments that the real one lacks, so this one's may not be real."]}, "run_times": {"this_property": ["r²SCAN single point with electric field gradients, 2 runs (6 atoms, spin-polarised): 44 s (1,792 k-points) and 65 s (3,872 k-points) on 16 vCPUs (AMD EPYC).", "r²SCAN single point (6 atoms, 968 k-points, spin-polarised): 1.8 min on 4 vCPUs (AMD EPYC).", "Together these used 36 vCPU-minutes."]}}